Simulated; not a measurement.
{"formula": "SrGaSn", "space_group": "P3m1", "property": "plasma frequency and Fermi velocity", "method": {"name": "r²SCAN", "program": "The DFT code and BoltzTraP2 26.3.1", "known_error": "In our tests on 28 metals, its plasma frequencies missed the measured ones by 13% in the median and were mostly too high, most of all in the magnets Fe and FeSn, at 1.7 and 2.6 times the measured."}, "notes": ["BoltzTraP2 interpolated the bands from 303 irreducible k-points. The sums over the Fermi surface are at 300 K, without spin–orbit coupling. The plasma frequency is Drude's, unscreened. All electrons are taken to have one mean free path λ, which isn't calculated. Correlations that make electrons heavier are left out."], "values": {"plasma_frequency_eV": 3.63, "rms_fermi_velocity_1e5_m_per_s": 6.29, "resistivity_times_mean_free_path_1e-16_ohm_m2": 24.2, "lowest_plasma_frequency_eV": 3.55, "highest_plasma_frequency_eV": 3.78, "resistivity_times_mean_free_path_along_best_axis_1e-16_ohm_m2": 21.7, "resistivity_times_mean_free_path_along_worst_axis_1e-16_ohm_m2": 25.6}, "structure": {"cell": {"a": 4.508, "c": 4.915}, "sites": [["Sr", "1a", 0, 0, 0], ["Ga", "1b", "1/3", "2/3", 0.4075], ["Sn", "1c", "2/3", "1/3", 0.5438]], "relaxed_in": "r²SCAN", "starting_structure": "a calculated one from the Alexandria database"}, "ground_state": {"method": "r²SCAN", "program": "dft", "energy_above_hull_meV_per_atom": 32, "magnetic_order": "none"}, "notes_on_the_results": {"notes": ["The plasma frequency is 3.55 eV in the ab plane and 3.78 along c, with a root mean square of 3.63. On their own k-mesh, these sums have 0.37 states per eV and atom at the Fermi level.", "The resistivity times λ is 25.6 × 10⁻¹⁶ Ω m² in the ab plane and 21.7 along c, with a harmonic mean of 24.2.", "The remaining notes are on the crystal's structure and ground state.", "The crystal lies 32 meV per atom above another structure of this formula, a measured one (COD 1539879) in space group P6_3/mmc."]}, "run_times": {"this_property": ["r²SCAN single point with band energies, 3 runs (3 atoms, 600 k-points): from 13 s (bands at 116 k-points) to 18 s (bands at 320 k-points) on 4 vCPUs (AMD EPYC), summing to 46 s.", "BoltzTraP2, band interpolation and Boltzmann transport, 2 runs (3 atoms, 4 bands): 5 s (116 irreducible k-points) and 5 s (303 irreducible k-points) on 4 vCPUs (AMD EPYC).", "Together these used 3.7 vCPU-minutes."]}}